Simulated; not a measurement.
{"formula": "BaAgScS3", "space_group": "Pnma", "property": "point defect", "of": {"defect": "Ag on Ba's site"}, "method": {"name": "HSE06 supercell at one k-point, with the atoms held where r²SCAN left them after a search in PBEsol, and corrected for its size", "program": "VASP 6.6.1, with our DFT code for the band gap and the permittivities, and pydefect 0.10.1 for the correction"}, "notes": ["Charges from +3 to −3 were calculated, in a supercell of 72 atoms whose images lie 10.1 Å apart. There, at one mean-value k-point, away from Γ, VASP relaxed 24 defect structures with PBEsol, and then, with r²SCAN, the best at each charge that the defect held. A relaxation stops, often at its first step in the second functional, once it is predicted to gain under 4 meV more in the first or 8 meV in the second, and that gain is counted. One that runs out of steps may have up to 50 meV left. The size correction (after Kumagai and Oba) uses a static permittivity of 13 to 20 by axis.", "Where Ag has a partly filled d or f shell, its levels are less sure, since its structures and spins come from semilocal functionals, and a hybrid too can misplace such a shell.", "The remaining notes are on the crystal's structure and ground state.", "r²SCAN puts Cu's and Ag's filled d levels too high, so such a compound's gap is typically 0.6 to 1.1 eV too narrow, and can close."], "caution": "Some of these results are doubtful; see the notes after them.", "values": {"host_band_gap_eV": 1.88, "stable_charges": [0, -1], "transition_levels": [{"charges": "0/-1", "above_valence_band_eV": null, "below_conduction_band_eV": null}]}, "structure": {"cell": {"a": 13.721, "b": 4.006, "c": 10.132}, "sites": [["Ag", "4c", 0.0047, 0.25, 0.0959], ["Ba", "4c", 0.2651, 0.25, 0.5464], ["Sc", "4c", 0.4837, 0.25, 0.838], ["S", "4c", 0.1073, 0.25, 0.8612], ["S", "4c", 0.136, 0.25, 0.2666], ["S", "4c", 0.4097, 0.25, 0.0684]], "relaxed_in": "r²SCAN", "starting_structure": "a calculated one from the Open Quantum Materials Database"}, "ground_state": {"method": "r²SCAN", "program": "our DFT code", "energy_above_hull_meV_per_atom": 22, "magnetic_order": "none"}, "notes_on_the_results": {"notes": ["VASP then ran HSE06 on three of the defect's structures and on the perfect cell, with the atoms held. Those are the states that were stable in r²SCAN or might become so, with any other spin that lay lowest in PBEsol but that neither of the two could hold, and the hybrid hasn't tested any other charge. The valence-band top is the perfect cell's highest level, moved by r²SCAN's step from its k-point to the true top, and the gap of 1.9 eV is HSE06's by our DFT code.", "A carrier is widely spread in the hybrid. In so small a cell its exchange with itself and the size correction then make its level too deep, so that isn't settled. In our tests such acceptors came out 0.15 to 0.35 eV deeper than measured.", "As the Fermi level rises through the gap, the defect's charge goes from 0 to −1. (0/−1) isn't settled, and came out 0.09 eV above the valence-band top and 1.79 eV below the conduction-band bottom. No positive state was found to be stable in the gap.", "Counting from the valence-band top, the study from r²SCAN's energies, in the same gap, has (0/−1) shallow, about 0.035 eV from the valence-band top by a hydrogen-like model.", "At a charge of −1, it has 5 S at 2.59 to 3.28 Å, where Ba had 7 S at 3.13 to 3.34 Å and 3 Ag at 3.59 to 3.77 Å (of which 3 Ag are now 4.03 to 4.64 Å away and 3 S are now 4.67 to 4.81 Å away), and lies 1.7 Å off the site. At a charge of 0, with one unpaired electron and 69% of the atoms' spin on six S and one Ag, it has 3 S at 2.40 to 2.51 Å, where Ba had 7 S at 3.13 to 3.34 Å and 3 Ag at 3.59 to 3.77 Å (of which 3 Ag are now 4.14 to 4.89 Å away and 5 S are now 3.56 to 5.21 Å away), and lies 2.1 Å off the site.", "At a charge of 0 a carrier has a wide orbital, which in so small a cell gains up to 0.08 eV too much by exchange with itself, so it may be bound that much less.", "At a charge of 0 it has moved so far that it is really an interstitial beside a vacancy. Only the nearest neighbours are listed, so longer bonds may be left out."], "on_the_method": {"known_error": "This sort of defect wasn't checked systematically, but donors' levels deeper than 0.1 eV were 0.3 eV from measured ones on average, and anion vacancies' 0.5 eV."}}, "run_times": {"this_property": ["Our DFT code, r²SCAN single point (24 atoms, 20 k-points): 15 s on 4 vCPUs (Intel Xeon).", "Our DFT code, HSE06 single point (24 atoms, 32 k-points): 2.3 min on 32 vCPUs (Intel Xeon).", "Our DFT code, r²SCAN single point with band energies (24 atoms, 63 k-points, bands at 4 k-points): 12 s on 16 vCPUs (Intel Xeon).", "Our DFT code, r²SCAN DFPT Γ-point phonons, permittivity and Born charges with their ground state (24 atoms, 48 k-points, further k-points of its own for the field's response): 4.8 min on 16 vCPUs (Intel Xeon).", "pydefect, finite-size charge corrections, 28 runs: 1 to 4 s each on 4 vCPUs (AMD EPYC), summing to 58 s.", "Its runs, timed or not, include those on the perfect crystal, and the semilocal search for the defect's structures."]}}